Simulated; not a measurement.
{"formula": "Ca2Au2ZnIn3", "space_group": "Cm", "property": "plasma frequency and Fermi velocity", "method": {"name": "r²SCAN", "program": "The DFT code and BoltzTraP2 26.3.1", "known_error": "In our tests on 28 metals, its plasma frequencies missed the measured ones by 13% in the median and were mostly too high, most of all in the magnets Fe and FeSn, at 1.7 and 2.6 times the measured."}, "notes": ["BoltzTraP2 interpolated the bands from 2341 irreducible k-points. The sums over the Fermi surface are at 300 K, without spin–orbit coupling. The plasma frequency is Drude's, unscreened. All electrons are taken to have one mean free path λ, which isn't calculated. Correlations that make electrons heavier are left out."], "values": {"plasma_frequency_eV": 4.6, "rms_fermi_velocity_1e5_m_per_s": 7.23, "resistivity_times_mean_free_path_1e-16_ohm_m2": 18.2, "lowest_plasma_frequency_eV": 4.22, "highest_plasma_frequency_eV": 4.98, "resistivity_times_mean_free_path_along_best_axis_1e-16_ohm_m2": 15.7, "resistivity_times_mean_free_path_along_worst_axis_1e-16_ohm_m2": 21.2}, "structure": {"cell": {"a": 10.551, "b": 4.538, "c": 7.542, "beta": 91.16}, "sites": [["Ca", "2a", 0, 0, 0], ["Ca", "2a", 0.1543, 0, 0.5293], ["Au", "2a", 0.2845, 0, 0.9895], ["Au", "2a", 0.8597, 0, 0.5186], ["Zn", "2a", 0.7148, 0, 0.8155], ["In", "2a", 0.4366, 0, 0.3068], ["In", "2a", 0.4525, 0, 0.7054], ["In", "2a", 0.7128, 0, 0.2]], "relaxed_in": "r²SCAN", "starting_structure": "a calculated one from the Open Quantum Materials Database"}, "ground_state": {"method": "r²SCAN", "program": "dft", "energy_above_hull_meV_per_atom": 17, "magnetic_order": "none"}, "notes_on_the_results": {"notes": ["The plasma frequency is 4.98 eV along b, 4.58 at 20° from [101] and 4.22 along [10−1], with a root mean square of 4.60. On their own k-mesh, these sums have 0.35 states per eV and atom at the Fermi level.", "The resistivity times λ is 15.7 × 10⁻¹⁶ Ω m² along b, 18.4 at 6° from [101] and 21.2 at 25° from [10−1], with a harmonic mean of 18.2."]}, "run_times": {"this_property": ["r²SCAN single point with band energies, 8 runs (8 atoms, 240 k-points): from 15 s (bands at 113 k-points) to 45 s (bands at 1,171 k-points) on 16 vCPUs (AMD EPYC), summing to 3.8 min.", "BoltzTraP2, band interpolation and Boltzmann transport, 4 runs (8 atoms, 5 bands): from 9 s (113 irreducible k-points) to 35 s (2,341 irreducible k-points) on 4 vCPUs (AMD EPYC), summing to 68 s.", "Together these used 66 vCPU-minutes."]}}